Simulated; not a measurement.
{"formula": "Fe5Sn7", "space_group": "I4mm", "property": "electric field gradients and quadrupole couplings", "method": {"name": "r²SCAN", "program": "dft", "known_error": "In our tests on 74 crystals, none a known magnet or with a U, 83 quadrupole couplings lay typically 10% from the measured ones, but small ones can be far off, and in four salts with nearly degenerate d orbitals Fe's Mössbauer splittings were mostly 1.6 to 3 times too large."}, "notes": ["The gradients are for atoms at rest. Vzz is the tensor's principal value of largest size. A site's number counts its element's sites in the structure's order.", "Spin–orbit coupling is left out, which can move the gradients at and beside Sn. In our tests it moved some heavy elements' by next to nothing, and Bi's in Bi₂Se₃ by over half.", "The gradients are those of the magnetic state, whose order, uneven filling of the orbitals or slight distortion can give a site a gradient or an asymmetry that the structure's symmetry forbids. Where it makes a site's atoms differ, the largest is given.", "The remaining notes are on the crystal's structure and ground state.", "r²SCAN puts the magnetic metals Cr, Fe and Co too low in energy beside many of their compounds, so one that has been made can seem unstable, most of all where that element is among its competing phases. r²SCAN puts grey tin, the reference for Sn, about 0.1 eV per atom too far below white tin, the metal (against the real difference in Mehl et al., arXiv:2010.07168). So a metal's formation energy can be about 0.1 eV too high for each Sn atom, as our fit to measured intermetallics also finds, with a wide scatter. That changes its energy above the hull only where elemental Sn is a competing phase.", "r²SCAN can give a metal moments that are too large, or that the real one lacks, and can choose the wrong order."], "caution": "Some of these results are doubtful; see the notes after them.", "structure": {"cell": {"a": 8.435, "c": 6.578}, "sites": [["Fe", "2a", 0, 0, 0], ["Fe", "8d", 0.2089, 0, 0.2824], ["Sn", "2a", 0, 0, 0.6032], ["Sn", "4b", 0, 0.5, 0.061], ["Sn", "8c", 0.2185, 0.2185, 0.9566]], "relaxed_in": "r²SCAN", "starting_structure": "a calculated one from the Alexandria database"}, "values": {"sites": {"Fe1": {"Vzz_1e21_V_per_m2": -2.52, "asymmetry": 0.13, "Vzz_axis": "along c (towards a neighbouring Sn)"}, "Fe2": {"Vzz_1e21_V_per_m2": 2.87, "asymmetry": 0.56, "Vzz_axis": "at 66° to its shortest bond (to Fe)"}, "Sn1": {"Vzz_1e21_V_per_m2": -22.2, "asymmetry": 0.01}, "Sn2": {"Vzz_1e21_V_per_m2": -8.74, "asymmetry": 0.25}, "Sn3": {"Vzz_1e21_V_per_m2": -22.1, "asymmetry": 0.37}}}, "ground_state": {"method": "r²SCAN", "program": "dft", "energy_above_hull_meV_per_atom": 156, "magnetic_order": "antiferromagnetic"}, "notes_on_the_results": {"notes": ["By Löwdin's projections, Fe1's d orbitals hold 6.90 electrons, and dxy + dx²−y² − (dxz + dyz)/2 − dz² is −0.03, with z along the axis of Vzz; Fe2's d orbitals hold 6.81 electrons, and dxy + dx²−y² − (dxz + dyz)/2 − dz² is +0.05, with z along the axis of Vzz. These counts move charge from anions to cations, so they compare only between sites with like neighbours, and to about 0.03 electron. A positive imbalance makes Vzz more positive, but uneven p orbitals, which aren't counted, often outweigh it.", "At Sn1, Sn2 and Sn3, a coarser mesh of k-points may change the gradient by up to a quarter, or by 0.04 × 10²¹ V/m² where it is small."]}, "run_times": {"this_property": ["r²SCAN single point with electric field gradients, 2 runs (24 atoms, spin-polarised): 97 s (180 k-points) and 3.1 min (500 k-points) on 16 vCPUs (AMD EPYC).", "r²SCAN single point (24 atoms, 180 k-points, spin-polarised): 2.0 min on 16 vCPUs (AMD EPYC).", "Together these used 1.8 vCPU-hours."]}}